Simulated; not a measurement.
{"formula": "Zn5Al", "space_group": "C2/m", "property": "electric field gradients and quadrupole couplings", "method": {"name": "r²SCAN", "program": "dft", "known_error": "In our tests on 74 crystals, 83 quadrupole couplings of various elements lay typically 10% from the measured ones, and within 25% four times in five, though small ones can be far off."}, "notes": ["The gradients are for atoms at rest. Vzz is the tensor's principal value of largest size. A coupling is the size of eQVzz/h, for the isotope's tabulated quadrupole moment Q (Stone, IAEA, INDC(NDS)-0833, 2021). A site's number counts its element's sites in the structure's order."], "caution": "Some of these results are doubtful; see the notes after them.", "structure": {"cell": {"a": 8.99, "b": 2.761, "c": 7.779, "beta": 114.21}, "sites": [["Zn", "2a", 0, 0, 0], ["Zn", "4i", 0.3325, 0, 0.6696], ["Zn", "4i", 0.334, 0, 0.1647], ["Al", "2c", 0, 0, 0.5]], "relaxed_in": "r²SCAN", "starting_structure": "a calculated one from the Alexandria database"}, "values": {"sites": {"Zn1": {"Vzz_1e21_V_per_m2": -0.77, "asymmetry": 0.38, "isotope": "67Zn", "quadrupole_coupling_size_MHz": 2.28, "highest_NQR_line_MHz": 0.666}, "Zn2": {"Vzz_1e21_V_per_m2": -1.29, "asymmetry": 0.18, "isotope": "67Zn", "quadrupole_coupling_size_MHz": 3.8, "highest_NQR_line_MHz": 1.13}, "Zn3": {"Vzz_1e21_V_per_m2": -0.44, "asymmetry": 0.65, "isotope": "67Zn", "quadrupole_coupling_size_MHz": 1.3, "highest_NQR_line_MHz": 0.365}, "Al": {"Vzz_1e21_V_per_m2": 0.48, "asymmetry": 0.93, "Vzz_axis": "at 68° to its shortest bond (to Zn)", "isotope": "27Al", "quadrupole_coupling_size_MHz": 1.69, "highest_NQR_line_MHz": 0.453}}}, "ground_state": {"method": "r²SCAN", "program": "dft", "energy_above_hull_meV_per_atom": 34, "magnetic_order": "none"}, "notes_on_the_results": {"notes": ["By Löwdin's projections, Al's p orbital along the axis of Vzz holds 1.11 electrons, and the two across it 1.00 each on average. These counts move charge from anions to cations, so they compare only between sites with like neighbours, and to about 0.03 electron. In our tests an imbalance of under 0.2 electron followed the gradient poorly.", "At Zn1, Zn2 and Zn3, a coarser mesh of k-points may change the gradient by up to a quarter, or by 0.04 × 10²¹ V/m² where it is small.", "Where the asymmetry is near 1, Vzz's sign and axis say little."]}, "run_times": {"this_property": ["r²SCAN single point with electric field gradients, 2 runs (6 atoms): 13 s (2,304 k-points) and 15 s (4,500 k-points) on 16 vCPUs (AMD EPYC).", "r²SCAN single point (6 atoms, 972 k-points): 32 s on 4 vCPUs (AMD EPYC).", "Together these used 9.6 vCPU-minutes."]}}